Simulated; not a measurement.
{"formula": "Rb2In7Bi", "space_group": "P-4m2", "property": "optical response and colour of a metal", "method": {"name": "r²SCAN", "program": "dft", "known_error": "In our tests on 21 metals, its reflectance near 633 nm missed the measured one by 4 percentage points in the median, but by 19 to 28 in copper, TiN and AuAl₂, and in an earlier test by 38 in VN."}, "notes": ["The spectrum is that of independent particles, without local fields or spin–orbit coupling. The free electrons' damping isn't calculated, but taken as 0.1 eV. The transitions between bands are smeared by 0.1 eV, and their lifetimes, which would smooth peaks and dips, are left out.", "A reflectance is a flat surface's at normal incidence, and the colour is that of its mirror reflection in daylight. They and ε are means over polarisations. The film is free-standing and has that mean ε, and the sunlight is AM1.5G. The sphere is far smaller than the wavelength, and a value for a range is a mean over photon energy. The dip is the lowest clear local minimum from 390 to 750 nm, and its place is only rough.", "The lowest plasmon is taken as the first energy at which ε₁ rises through zero with an ε₂ under 2, or under 5 if that zero is sharp. The strongest peak of energy loss can lie far higher. Over 8 eV ε₁ often grazes zero, so the plasmon can be many eV wide, and another zero could have counted. Its energy hasn't been tested against measurement."], "values": {"unscreened_plasma_energy_of_free_electrons_eV": 3.75, "least_unscreened_plasma_energy_over_polarisations_eV": 1.56, "polarisation_of_plasmon_and_onset": "across c", "lowest_plasmon_eV": 10.08, "interband_onset_eV": null, "reflectance_percent": {"450 nm": 53, "550 nm": 55, "633 nm": 59, "650 nm": 59}, "permittivity_at_633_nm": {"ε1": -1.2, "ε2": 21}, "dip_in_reflectance": {"wavelength_nm": 500, "reflectance_percent": 49}, "interband_ε2": {"0.5 eV": 45, "0.75 eV": 25, "1 eV": 21, "1.25 eV": 19, "1.5 eV": 15, "2 eV": 20, "3 eV": 14, "5 eV": 3.5}, "plasmonic_quality_−ε1/ε2_at_633_nm": 0.06, "colour_CIELAB": {"L*": 79, "a*": 3, "b*": 3, "C*": 4}, "sunlight_absorbed_by_an_opaque_piece_percent": 41, "daylight_through_a_10_nm_film_percent": 26, "width_of_hyperbolic_range_eV": 0.0, "absorption_of_a_small_sphere_in_water_um2_per_um3": {"400 to 700 nm": 18, "700 to 1350 nm": 5.6}, "mean_interband_ε2_from_800_to_2500_nm": 23}, "structure": {"cell": {"a": 5.096, "c": 12.451}, "sites": [["Rb", "2g", 0, 0.5, 0.2488], ["In", "1a", 0, 0, 0], ["In", "1b", 0.5, 0.5, 0], ["In", "1c", 0.5, 0.5, 0.5], ["In", "2g", 0, 0.5, 0.6378], ["In", "2g", 0, 0.5, 0.8701], ["Bi", "1d", 0, 0, 0.5]], "relaxed_in": "r²SCAN", "starting_structure": "a calculated one from the Alexandria database"}, "ground_state": {"method": "r²SCAN", "program": "dft", "energy_above_hull_meV_per_atom": 21, "magnetic_order": "none"}, "notes_on_the_results": {"notes": ["The free electrons' plasma energy is 3.75 eV (4.5 across c and 1.6 along c). The plasmon is given for light polarised across c, where the crystal conducts best. With the transitions between bands, the lowest plasmon lies at 10.08 eV, where that polarisation's ε₁ rises through zero and ε₂, with the free electrons' part, is 0.26.", "Up to 8 eV, the mean ε₂ of the transitions between bands has a local peak of 22 at 1.9 eV. For light polarised across c, the ε₂ of the transitions between bands is already over 1 at 0.3 eV, the lowest energy that is looked at, so no onset is given. A clear window, in which it stays under 1 just above the plasmon, is looked for only where the plasmon lies under 5 eV.", "At 633 nm, by axis, ε is −6.5 + 15i across c and 9.5 + 34i along c.", "The absorption of a small sphere of it in water has no strong, clear peak between 0.5 and 5 eV, but rises to 141 μm² per μm³ by 5 eV. The sphere's plasmon needs ε₁ near −3.5 and a small ε₂.", "From 0.3 eV, the lowest energy that is looked at, to 2.56 eV, ε₁ is negative for one polarisation and positive for another. But to count as hyperbolic it has to be larger in size than ε₂ in both, and no such range is 0.05 eV wide. Within that stretch it comes nearest at 1.40 eV, where ε is −13 + 18i across c and 18 + 13i along c."]}, "run_times": {"this_property": ["r²SCAN single point with independent-particle optics (10 atoms, 196 k-points, 98-point k-mesh for the optics, 150 bands, k·p interpolation between the k-points): 2.0 min on 4 vCPUs (Intel Xeon)."]}}